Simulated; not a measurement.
{"formula": "MgHf2C", "space_group": "P6_3/mmc", "property": "orbital make-up of the electronic states", "method": {"name": "r²SCAN, with Löwdin's projections of the states", "program": "our DFT code", "known_error": "In our tests on 61 crystals, our DFT code and VASP agreed within 0.05 eV on a centre and 1 point on a share nine times in ten, but another choice of orbitals often changes a share by 10 to 60% of itself, and typically moves a centre by 0.1 eV, or by 0.3 for an early metal's d and 0.7 for a metal's p."}, "notes": ["Our DFT code projects the states on free atoms' orbitals, made orthogonal by Löwdin's method, and our own script averages over energy, so counts and shares are approximate.", "A shell's centre is the mean energy of the middle 80% of its filled states, over all its element's atoms, and its marks are the means around their 10% and 90% points. Its count includes its share of the bonds, so a formally empty shell has one too.", "Energies are from the Fermi level, and states are counted down to −17 eV. A shell may have gaps between its marks, so its centre is a mean and needn't be a level. Weight in a distant band can pull a mark far out, and the centre too.", "Densities of states are of both spins, and are converged to about 5%, except beside narrow peaks and in dips. Those at the Fermi level are averaged over about 0.1 eV, so beside a steep edge they take in its tail.", "The rest of the states lies in shells that aren't named, such as most elements' outer s, or in no orbital, as between the atoms. Most metals' empty p shells aren't projected on, so their neighbours' counts and shares take in part of that weight.", "These states are calculated without spin–orbit coupling, which would split Hf 5d."], "structure": {"cell": {"a": 3.278, "c": 15.666}, "sites": [["Mg", "2c", "1/3", "2/3", 0.25], ["Hf", "4f", "1/3", "2/3", 0.5787], ["C", "2a", 0, 0, 0]], "relaxed_in": "r²SCAN", "starting_structure": "a calculated one, made by putting other elements into a structure from the Materials Project or the Crystallography Open Database and relaxing it with the learned potential PET-OMat"}, "values": {"filled_shells": {"Hf 5d": {"electrons_per_atom": 3.0, "centre_eV": -2.28, "lower_mark_eV": null, "upper_mark_eV": -0.3}, "C 2p": {"electrons_per_atom": 3.3, "centre_eV": -3.55, "lower_mark_eV": -5.2, "upper_mark_eV": -2.2}}, "states_at_the_fermi_level_per_eV_per_atom": 0.53, "mean_states_per_eV_per_atom_in_ranges_from_the_fermi_level": {"−1.5 to 0 eV": 0.69, "−0.3 to 0 eV": 0.72, "0 to 0.3 eV": 0.44, "0 to 1.5 eV": 0.4}, "shares_at_the_fermi_level_percent": {"Hf 5d": 72, "C 2p": 5, "the rest": 23}, "states_at_the_fermi_level_per_eV_per_atom_of_its_element": {"Hf 5d": 0.76, "C 2p": 0.11}}, "ground_state": {"method": "r²SCAN", "program": "our DFT code", "energy_above_hull_meV_per_atom": 45, "magnetic_order": "none"}, "notes_on_the_results": {"notes": ["Part of Hf 5d lies far down, among the s bands, which pull its lower mark down to −7.2 eV, so that isn't given as a value.", "Within 1.5 eV of the Fermi level the density of states, per eV and atom and averaged over about 0.1 eV, is highest (0.84) at −0.40 eV. It stays above half of that from −1.48 to +0.18 eV. Within 1.5 eV of the Fermi level it is lowest (0.28) at the upper end of that range."]}, "run_times": {"this_property": ["Our DFT code, r²SCAN single point with density of states (8 atoms, 432 k-points, 2,645-point k-mesh for the density of states): 12 s on 16 vCPUs (AMD EPYC)."]}}